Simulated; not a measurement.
{"formula": "Zr2TiZnN", "space_group": "P4/mmm", "property": "a calculation that gave no result", "of": {"calculation": "magnetocrystalline anisotropy", "settings": {"functional": "r2SCAN", "self-consistent": false}}, "method": {"name": "magnetocrystalline anisotropy, for the crystal as relaxed in r²SCAN", "program": "dft"}, "notes": ["The remaining notes are on the crystal's structure and ground state.", "r²SCAN can give a metal moments that are too large, or that the real one lacks, and can choose the wrong order."], "caution": "The crystal's structure or ground state is in some doubt; see the notes after the results.", "structure": {"cell": {"a": 4.491, "c": 4.023}, "sites": [["Zr", "2e", 0, 0.5, 0.5], ["Ti", "1a", 0, 0, 0], ["Zn", "1c", 0.5, 0.5, 0], ["N", "1b", 0, 0, 0.5]], "relaxed_in": "r²SCAN", "starting_structure": "a calculated one from the Alexandria database"}, "ground_state": {"method": "r²SCAN", "program": "dft", "energy_above_hull_meV_per_atom": 59, "magnetic_order": "ferromagnetic", "kind_of_order_is_decided_in_this_method": false}, "notes_on_the_results": {"notes": ["The anisotropy is not settled, since the spins' response to spin–orbit coupling could not be solved.", "The remaining notes are on the crystal's structure and ground state.", "The magnetic order is undecided, since the lowest states are too close to rank with confidence."]}, "run_times": {"this_calculation": ["r²SCAN single point with force-theorem magnetic anisotropy, stopped by an error (5 atoms, 432 k-points, spin-polarised): 12 s on 16 vCPUs (AMD EPYC)."]}}